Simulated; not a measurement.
{"material": "Fd-3m PrMg₂(100) on Fm-3m Ir(100)", "family": "joints between two conductors", "design": {"substrate": "Ir", "film": "PrMg2", "fit": 1}, "method": "One abrupt interface between two stoichiometric slabs in vacuum, at 0 K, with the film strained to the substrate. Indices are on the axes of each space group's standard setting. Each crystal was relaxed beforehand in r²SCAN+rVV10 in VASP. The learned potential PET-MAD ranked its faces and endings, and with D3 chose the arrangement, and but for magnetic metals and some other magnets set the film's thinning and inner displacements and each slab's far face, which DFT holds as they are. r²SCAN+rVV10 in our DFT code (PAW, 480 eV, dipole correction) relaxed up to 6 Å on each side of the interface, and the same atoms of each slab alone, for up to three pairs of endings. The values are those of the pair with the highest work of separation less the cost of its two cuts, which is the potential's less what the bare slabs gain in DFT.", "check_against_measurements": {"summary": "The works were compared with published values for 30 pairs. The 6 pairs of solid elements, whose values rest on estimated surface energies, were 0.27 J/m² off (root mean square), but the 24 of a metal on a carbide, nitride or boride, mostly measured as liquid drops and then raised by 28% (the median by which the solid metals' calculated surface energies exceed their liquids' measured surface tensions), were 1.3 J/m² too high on average, and their differences hardly beat predicting none (1.15 against 1.26 J/m²). The work functions of 41 faces, nearly all of elements, were 0.31 eV off, and 0.11 eV too low on average. Works between other compounds, and the distance, are unchecked. About a fifth of the library was added after this comparison: most of its magnets, ordered alloys and semimetals, every crystal of over 24 atoms, and those with Pr, Nd or a noble gas.", "properties": {"work of separation": {"bar": "missed, with an error in a change of 1.18 J/m², against a bar of 0.45 and 1.44 for predicting no change", "least_change_taken_as_resolved": "1.45 J/m²"}, "contact potential": {"bar": "missed, with an error in a change of 0.41 eV, against a bar of 0.30 and 0.82 for predicting no change", "least_change_taken_as_resolved": "0.45 eV"}}}, "warnings": ["The 4f electrons of Pr are held in the core, as for a trivalent atom, by pslibrary's PAW files with an added f projector that was set by agreement with VASP.", "Nothing tests how far the two crystals would react in time, or whether this interface could be grown. Other faces, endings or oxygen contents can give very different values."], "substrate": {"formula": "Ir", "space_group": "Fm-3m", "lattice_lengths_A": [3.833, 3.833, 3.833], "face": "(100)", "cells_in_the_ending": 1, "outer_planes_before_relaxing": "Ir, Ir at 1.9 Å", "bare_work_function_eV": 5.74}, "film": {"formula": "PrMg2", "space_group": "Fd-3m", "lattice_lengths_A": [8.689, 8.689, 8.689], "face": "(100)", "cells_in_the_ending": 1, "outer_planes_before_relaxing": "Pr, Mg₂ at 1.1 Å, Pr at 2.2 Å", "on_the_relaxed_bare_face": "each element's outermost atom lies at a depth of 0.0 Å for Pr and 0.8 Å for Mg", "note": "The lattice lengths are the unstrained crystal's, and the bare levels the strained film's.", "bare_work_function_eV": 3.03}, "fit": "1 cell of PrMg₂(100) on 5 of Ir(100), with [01-1] along [01-3], in 36.7 Å² and 53 atoms; the film is strained by −1.4% and −1.4% in the plane and +1.0% along its normal", "values": {"work_of_separation_J_per_m2": 4.3, "shortest_distance_across_A": 2.66, "contact_potential_eV": -2.71}, "standard_errors": {"work_of_separation_J_per_m2": 0.04, "contact_potential_eV": 0.11, "shortest_distance_across_A": 0.03}, "definitions": {"work_of_separation_J_per_m2": "The energy to part the interface into two relaxed slabs, with the film still strained.", "shortest_distance_across_A": "The shortest distance between an atom of the substrate and one of the film.", "contact_potential_eV": "The film's work function less the substrate's, on the bare faces that join.", "standard_errors": "Rough allowances for tied endings, a field in a slab, charge in r²SCAN's bands or a semimetal's gap on the k-mesh. They aren't statistical, and leave out the method's own error."}, "search": ["the learned potential PET-MAD, with D3's dispersion, relaxed 30 placings of 3 pairs of endings, and has a work of separation of 4.25 J/m² for this one", "PrMg₂ ends, before relaxing and in one cell of its face, in Pr, Mg₂ at 1.1 Å, Pr at 2.2 Å", "the potential has no spin, and was given La in place of Pr"], "other_endings": ["in the same DFT with PrMg₂ ending in Mg, Pr at 1.1 Å, Mg₂ at 2.2 Å (the cut goes through a plane of Mg₂, and leaves it partly filled, with Mg), which ranks 0.00 J/m² behind: contact potential −2.48 eV and work of separation 4.38 J/m², with a bare work function of 3.25 eV for PrMg₂ and Mg–Ir nearest across (its joined cell's furthest atom, of Mg, moved 2.81 Å; less sure, for a rearranged joined cell and a slab that may have changed form)", "in the same DFT with PrMg₂ ending in Mg₂, Pr at 1.1 Å, Mg₂ at 2.2 Å, which ranks 0.20 J/m² behind: contact potential −2.17 eV and work of separation 4.11 J/m², with a bare work function of 3.57 eV for PrMg₂ and Mg–Ir nearest across (its joined cell's furthest atom, of Pr, moved 0.60 Å)", "another pair of endings ties with the first, in this ranking or in the potential's alone, so its values could have come first"], "bonding": "shortest distance across 2.66 Å (Mg–Ir, the film's atom first); contacts within 1.17 times their covalent radii and 0.7 Å of both atoms' shortest: Mg–Ir 16.3 per nm² at 2.66–2.80 Å, Pr–Ir 16.3 per nm² at 2.73–3.24 Å", "structure": {"cell_A": [[2.71, 5.42, 0.0], [-5.42, 2.71, 0.0], [0.0, 0.0, 38.4]], "symbols": "Ir Ir Ir Ir Ir Ir Ir Ir Ir Ir Ir Ir Ir Ir Ir Ir Ir Ir Ir Ir Ir Ir Ir Ir Ir Ir Ir Ir Ir Ir Ir Ir Ir Ir Ir Mg Mg Pr Mg Mg Pr Mg Mg Pr Mg Mg Pr Mg Mg Pr Mg Mg Pr", "substrate_atoms": 35, "positions_from_the_learned_potential_A": [[-2.7, 2.7, 6.9], [-1.35, 4.06, 8.73], [-2.71, 2.71, 10.65], [-1.36, 4.07, 12.59], [-2.7, 2.72, 14.5], [-1.36, 4.08, 16.44], [-2.69, 2.64, 18.28], [-2.7, 5.41, 6.9], [-1.35, 6.77, 8.73], [-2.71, 5.42, 10.65], [-1.36, 6.78, 12.59], [-2.72, 5.42, 14.51], [-1.34, 6.8, 16.38], [-2.69, 5.5, 18.26], [-2.7, 8.12, 6.9], [-4.06, 4.06, 8.73], [-2.71, 8.13, 10.65], [-4.07, 4.07, 12.59], [2.71, 5.42, 14.5], [-4.07, 4.06, 16.47], [-2.7, 8.1, 18.39], [0.01, 2.7, 6.9], [1.36, 4.06, 8.73], [0.0, 2.71, 10.65], [1.36, 4.07, 12.59], [-0.0, 2.71, 14.51], [1.33, 4.08, 16.44], [-0.01, 2.71, 18.31], [0.01, 5.41, 6.9], [-1.35, 1.35, 8.73], [0.0, 5.42, 10.65], [-1.36, 1.36, 12.59], [0.0, 5.42, 14.5], [-1.33, 1.32, 16.43], [-0.03, 5.45, 18.33], [0.96, 2.02, 31.49], [-1.75, 3.39, 31.5], [-1.76, 6.76, 30.46], [0.29, 4.07, 29.39], [-1.08, 1.33, 29.39], [-3.11, 4.06, 28.4], [-0.4, 6.09, 27.21], [2.32, 4.73, 27.21], [-0.39, 2.7, 26.11], [-3.78, 2.7, 25.01], [-2.43, 5.41, 25.01], [0.94, 5.43, 23.84], [0.86, 2.1, 23.05], [-1.71, 3.34, 22.93], [-1.7, 6.75, 21.12], [0.29, 4.1, 20.56], [-1.24, 1.37, 20.34], [-3.39, 4.11, 20.33]], "relaxed_positions_A": [[-2.7, 2.7, 6.9], [-1.35, 4.06, 8.73], [-2.71, 2.71, 10.65], [-1.36, 4.07, 12.59], [-2.7, 2.71, 14.5], [-1.35, 4.07, 16.43], [-2.69, 2.67, 18.26], [-2.7, 5.41, 6.9], [-1.35, 6.77, 8.73], [-2.71, 5.42, 10.65], [-1.36, 6.78, 12.59], [-2.71, 5.42, 14.51], [-1.34, 6.79, 16.41], [-2.67, 5.47, 18.28], [-2.7, 8.12, 6.9], [-4.06, 4.06, 8.73], [-2.71, 8.13, 10.65], [-4.07, 4.07, 12.59], [2.72, 5.42, 14.5], [-4.07, 4.06, 16.45], [-2.7, 8.12, 18.35], [0.01, 2.7, 6.9], [1.36, 4.06, 8.73], [0.0, 2.71, 10.65], [1.36, 4.07, 12.59], [0.01, 2.71, 14.5], [1.35, 4.07, 16.44], [0.0, 2.71, 18.3], [0.01, 5.41, 6.9], [-1.35, 1.35, 8.73], [0.0, 5.42, 10.65], [-1.36, 1.36, 12.59], [0.0, 5.42, 14.5], [-1.33, 1.33, 16.42], [-0.01, 5.43, 18.3], [0.87, 2.02, 31.62], [-1.84, 3.39, 31.63], [-1.84, 6.77, 30.59], [0.2, 4.07, 29.52], [-1.17, 1.34, 29.52], [-3.2, 4.06, 28.53], [-0.48, 6.09, 27.34], [2.23, 4.74, 27.34], [-0.48, 2.7, 26.24], [-3.87, 2.7, 25.14], [-2.51, 5.41, 25.14], [0.86, 5.43, 23.87], [0.77, 2.13, 23.18], [-1.83, 3.35, 23.0], [-1.88, 6.67, 21.13], [0.07, 4.09, 20.6], [-1.39, 1.36, 20.32], [-3.64, 4.06, 20.41]], "largest_force_eV_per_A": 0.05}, "run_times": ["structure search with the learned potential PET-MAD and D3 (53 atoms): 111 s on 16 vCPUs (AMD EPYC).", "r²SCAN+rVV10 relaxation of a slab in our DFT code, 7 runs (18 to 53 atoms): 24 to 380 s each on 16 vCPUs (AMD EPYC, Intel Xeon).", "r²SCAN+rVV10 single point of a slab in our DFT code, 7 runs (18 to 53 atoms): 13 to 217 s each on 16 vCPUs (AMD EPYC, Intel Xeon)."]}